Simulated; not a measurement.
{"material": "amorphous Si₄₂N₃₉H₁₉ at 2.081 g/cm³", "family": "covalent amorphous films", "design": {"base": "Si", "second": "N", "second_percent": 39, "third": "H", "third_percent": 19, "fourth": null, "fourth_percent": 0, "packing": 77}, "nominal_atomic_percent": {"H": 19.0, "N": 39.0, "Si": 42.0}, "method": "One cell of this glass, which learned potentials quenched from the melt and DFT then relaxed. One cell's values scatter about the glass's. Springs hindered gas molecules from forming while it was hot, and where there is Si they also hinder any O from bonding to C or H. The density is an input. So fast a quench leaves far more dangling bonds than a real film has, and the composition may really crystallise or unmix. VASP then calculated the cells in r²SCAN+rVV10 at one k-point, without spin. A cell counts as relaxed if no force is over 0.15 eV/Å. A learned potential proposes how the ions follow a strain or a field, and directions in which it slides are pinned. That can leave one cell's modulus a fifth too high. The moduli are Voigt's averages, an upper bound. Neighbours are counted within 0.4 Å of the sum of their covalent radii but not across four-membered rings, and their means are over the atoms other than hydrogen. The mean bond length averages each kind of bond's median, and leaves out bonds to hydrogen. The formation energy is from the elements' crystals and molecules, whose runs had their own cutoff and k-meshes, with no correction. The electrons' responses are plain r²SCAN's. The spectrum is of independent electrons on a finer mesh, with the empty bands raised by HSE06's shift. The index is at 633 nm, from ε∞ in a finite field, with that spectrum's dispersion. A defect's absorption can pull a cell's index below √ε∞.", "check_against_measurements": {"summary": "Against measurements on deposited films, at their measured densities, this method's mean error, and its root-mean-square error in a change, were: Young's modulus 15% high and 31% (9 cases, and 4 with no value); index 31% high and 76% (10 cases, and 7 with no value); dielectric constant κ 4% low and 23% (13 cases, and 1 with no value). Over amorphous materials of all sorts, they were 1% high and 2% for 50 bond lengths, and 1% high and 13% for 53 coordination numbers. The index did no better than predicting no change. No formation energy or thermal conductivity was compared.", "properties": {"Young's modulus": {"bar": "missed, with an error in a change of 31%, against a bar of 22% and 143% for predicting no change", "least_change_taken_as_resolved": "37%"}, "dielectric constant κ": {"bar": "missed, with an error in a change of 23%, against a bar of 15% and 40% for predicting no change", "least_change_taken_as_resolved": "27%"}, "mean bond length": {"bar": "missed, with an error in a change of 2.7% among films, against a bar of 2% and 22% for predicting no change", "least_change_taken_as_resolved": "4%"}, "mean coordination number": {"bar": "missed, with an error in a change of 13% (15% among films), against a bar of 10% and 69% for predicting no change", "least_change_taken_as_resolved": "17%"}}, "failed": {"refractive index": "an error in a change of 76%, against a bar of 3.5% and 18% for predicting no change"}}, "atoms_in_the_cell": {"H": 22, "N": 46, "Si": 49}, "density_g_per_cm3": 2.081, "youngs_modulus_gpa": 103.481, "mean_coordination": 3.505, "mean_bond_length_angstrom": 1.85, "formation_energy_ev_per_atom": -0.637, "pressure_gpa": -1.88, "static_dielectric_constant": 6.947, "refractive_index": 2.139, "bulk_modulus_gpa": 60.826, "shear_modulus_gpa": 42.534, "electronic_dielectric_constant": 4.179, "hse06_gap_between_levels_at_gamma_ev": 1.051, "failures": [], "structure_from_the_learned_potential": {"cubic_cell_side_angstrom": 11.769, "positions_angstrom": {"H": [[8.046, 1.265, 7.285], [5.471, 5.119, 8.569], [3.922, 10.226, 4.702], [7.805, 4.836, 11.768], [10.139, 6.504, 3.927], [6.413, 3.274, 9.39], [2.12, 1.041, 9.202], [4.707, 0.576, 3.121], [4.457, 6.486, 6.884], [11.736, 6.203, 0.77], [5.415, 4.075, 3.518], [9.074, 6.026, 2.038], [10.986, 1.037, 8.21], [0.268, 9.184, 10.176], [8.591, 8.775, 0.055], [9.636, 1.302, 10.26], [11.463, 9.882, 7.253], [0.354, 8.2, 0.918], [1.705, 5.159, 6.622], [5.552, 11.209, 5.212], [0.802, 0.137, 6.458], [9.606, 8.732, 2.331]], "N": [[0.896, 9.066, 0.906], [7.043, 6.599, 3.665], [2.042, 10.951, 11.057], [4.517, 7.599, 4.399], [4.421, 9.724, 7.305], [7.203, 2.416, 0.018], [1.104, 3.531, 4.672], [6.646, 8.841, 5.536], [6.731, 7.332, 7.997], [7.704, 3.483, 2.298], [6.551, 10.901, 7.594], [0.448, 9.644, 3.828], [10.903, 5.184, 6.012], [10.369, 11.231, 2.506], [6.163, 9.418, 9.76], [10.943, 11.137, 11.4], [8.713, 10.761, 9.479], [10.536, 2.303, 5.781], [2.573, 8.569, 3.202], [7.37, 11.468, 2.071], [11.257, 0.179, 8.69], [9.173, 1.052, 1.062], [8.849, 9.385, 7.064], [8.727, 1.336, 4.053], [0.494, 0.867, 3.94], [8.586, 6.813, 5.934], [9.981, 3.606, 0.36], [3.866, 9.444, 0.611], [6.65, 11.731, 11.122], [1.048, 6.472, 4.41], [7.932, 9.533, 0.181], [4.346, 11.532, 9.586], [6.526, 5.067, 6.194], [6.088, 9.012, 2.56], [8.72, 0.541, 7.024], [8.514, 4.146, 4.856], [2.711, 2.164, 2.643], [4.155, 0.635, 0.584], [10.563, 3.15, 3.102], [8.618, 8.591, 2.519], [2.188, 8.686, 5.952], [10.313, 11.068, 5.295], [2.071, 11.223, 2.037], [0.207, 1.572, 1.264], [11.047, 8.148, 5.7], [1.959, 10.402, 8.303]], "Si": [[9.76, 3.859, 6.255], [5.976, 7.717, 9.576], [0.562, 11.125, 7.672], [0.941, 5.084, 0.996], [5.293, 10.411, 8.661], [11.338, 11.124, 3.912], [11.17, 3.207, 1.413], [1.393, 1.026, 2.431], [10.73, 0.379, 1.019], [1.493, 9.646, 2.468], [7.568, 0.807, 0.538], [5.763, 10.18, 6.225], [5.105, 0.726, 10.864], [7.501, 9.758, 1.854], [1.984, 5.773, 3.02], [2.945, 8.22, 11.475], [11.555, 2.433, 4.366], [5.034, 8.331, 1.326], [2.622, 11.463, 9.528], [2.837, 9.066, 7.543], [5.893, 3.528, 2.208], [8.23, 10.86, 7.812], [0.839, 8.219, 4.88], [2.491, 3.554, 3.648], [8.358, 3.61, 0.631], [0.549, 10.108, 11.285], [5.885, 2.946, 10.748], [10.27, 9.585, 6.181], [6.134, 8.058, 4.059], [5.105, 4.837, 0.286], [4.351, 1.587, 2.097], [8.844, 3.07, 3.508], [3.133, 11.023, 0.648], [3.479, 7.468, 9.369], [7.71, 8.067, 6.72], [9.505, 0.871, 5.563], [0.775, 5.085, 5.488], [3.701, 7.233, 2.839], [10.103, 11.71, 9.976], [7.612, 5.676, 5.01], [7.35, 3.533, 6.536], [7.952, 6.978, 2.186], [7.388, 10.307, 10.555], [5.737, 5.988, 7.412], [3.389, 8.869, 4.702], [6.389, 6.842, 0.119], [8.857, 0.335, 2.646], [2.938, 5.877, 11.55], [10.189, 6.664, 5.387]]}}, "structure_relaxed_by_dft": {"cubic_cell_side_angstrom": 11.769, "positions_angstrom": {"H": [[7.955, 1.266, 7.268], [5.524, 5.038, 8.482], [3.947, 10.204, 4.764], [7.817, 4.826, 11.723], [10.132, 6.518, 3.841], [6.407, 3.216, 9.358], [2.093, 0.954, 9.137], [4.686, 0.598, 3.16], [4.472, 6.523, 6.862], [11.758, 6.179, 0.82], [5.418, 4.024, 3.493], [9.101, 6.046, 1.998], [11.122, 1.02, 8.248], [0.104, 9.17, 10.227], [8.69, 8.828, 0.074], [9.683, 1.341, 10.186], [11.511, 9.767, 7.257], [0.26, 8.278, 1.079], [1.705, 5.172, 6.611], [5.519, 11.219, 5.241], [0.899, 0.013, 6.464], [9.622, 8.76, 2.354]], "N": [[0.545, 9.254, 1.144], [7.035, 6.613, 3.609], [1.977, 10.973, 11.107], [4.508, 7.605, 4.344], [4.425, 9.68, 7.345], [7.241, 2.39, 11.754], [1.087, 3.569, 4.628], [6.628, 8.841, 5.522], [6.796, 7.312, 7.966], [7.705, 3.487, 2.266], [6.543, 10.867, 7.618], [0.51, 9.748, 3.967], [10.888, 5.204, 5.935], [10.382, 11.28, 2.563], [6.186, 9.38, 9.775], [10.934, 11.181, 11.406], [8.709, 10.775, 9.489], [10.517, 2.336, 5.785], [2.516, 8.575, 3.226], [7.384, 11.465, 2.074], [11.244, 0.083, 8.637], [9.175, 1.067, 1.081], [8.858, 9.401, 7.056], [8.722, 1.361, 4.065], [0.507, 0.915, 3.967], [8.595, 6.84, 5.865], [10.01, 3.647, 0.371], [3.811, 9.418, 0.578], [6.644, 11.695, 11.155], [1.06, 6.478, 4.381], [7.963, 9.523, 0.182], [4.327, 11.478, 9.63], [6.52, 5.104, 6.125], [6.077, 9.005, 2.512], [8.66, 0.565, 7.026], [8.486, 4.155, 4.842], [2.726, 2.202, 2.616], [4.143, 0.606, 0.6], [10.553, 3.165, 3.104], [8.631, 8.606, 2.534], [2.215, 8.617, 5.985], [10.319, 11.114, 5.352], [2.085, 11.254, 2.086], [0.212, 1.584, 1.296], [11.056, 8.152, 5.662], [1.957, 10.265, 8.369]], "Si": [[9.746, 3.89, 6.293], [6.059, 7.669, 9.561], [0.597, 11.018, 7.68], [0.995, 5.068, 0.958], [5.291, 10.372, 8.693], [11.35, 11.178, 3.973], [11.189, 3.217, 1.421], [1.399, 1.039, 2.448], [10.73, 0.384, 1.037], [1.441, 9.704, 2.529], [7.574, 0.793, 0.552], [5.738, 10.17, 6.246], [5.096, 0.683, 10.888], [7.505, 9.754, 1.852], [1.98, 5.831, 2.98], [2.775, 8.274, 11.333], [11.531, 2.455, 4.376], [4.996, 8.335, 1.26], [2.588, 11.389, 9.56], [2.873, 8.929, 7.606], [5.906, 3.514, 2.163], [8.224, 10.868, 7.824], [0.877, 8.237, 4.88], [2.375, 3.613, 3.504], [8.383, 3.607, 0.59], [0.507, 10.042, 11.349], [5.91, 2.904, 10.731], [10.281, 9.593, 6.173], [6.125, 8.072, 4.021], [5.124, 4.808, 0.235], [4.37, 1.569, 2.084], [8.84, 3.083, 3.495], [3.098, 10.993, 0.672], [3.638, 7.349, 9.434], [7.73, 8.08, 6.69], [9.486, 0.905, 5.594], [0.768, 5.114, 5.47], [3.681, 7.283, 2.8], [10.12, 11.716, 9.972], [7.612, 5.711, 4.954], [7.308, 3.544, 6.385], [7.969, 6.99, 2.146], [7.403, 10.289, 10.561], [5.75, 5.997, 7.38], [3.384, 8.851, 4.722], [6.405, 6.834, 0.124], [8.861, 0.347, 2.665], [3.023, 5.974, 11.539], [10.194, 6.686, 5.304]]}}, "run_times": ["melt and quenches on learned NEPs in LAMMPS, and an anneal on PET-MAD-S 1.6, 6 runs (114 to 117 atoms): 3,405 to 7,269 s each on 4 vCPUs (AMD EPYC, Intel Xeon).", "r²SCAN+rVV10 relaxation in VASP, 6 runs (114 to 117 atoms): 596 to 3,532 s each on 16 vCPUs (AMD EPYC, Intel Xeon).", "r²SCAN response to a field in VASP, 4 runs (114 to 117 atoms): 927 to 1,803 s each on 16 vCPUs (AMD EPYC, Intel Xeon).", "r²SCAN response to a field in VASP (again, by damped steps, as the Born charges had missed their sum rule), 4 runs (114 to 117 atoms): 2,874 to 10,076 s each on 16 vCPUs (AMD EPYC).", "r²SCAN+rVV10 force constants in VASP, 4 runs (114 to 117 atoms): 700 to 1,203 s each on 16 vCPUs (AMD EPYC, Intel Xeon).", "r²SCAN+rVV10 elastic constants in VASP, 6 runs (114 to 117 atoms): 1,250 to 2,922 s each on 16 vCPUs (AMD EPYC, Intel Xeon).", "HSE06 levels in VASP, 4 runs (114 to 117 atoms): 100 to 144 s each on 16 vCPUs (AMD EPYC, Intel Xeon).", "r²SCAN optical spectrum in VASP, 4 runs (114 to 117 atoms): 368 to 759 s each on 16 vCPUs (AMD EPYC, Intel Xeon)."]}